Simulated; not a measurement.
{"formula": "Na3UO4", "space_group": "I4/mmm", "property": "refractive index and optical absorption", "method": {"name": "r²SCAN+U by independent particles, moved to HSE06's gap, without excitons, local fields, phonons or spin–orbit coupling", "program": "dft", "known_error": "We have no test on magnets, and in our tests on 54 other crystals with direct gaps over 1.2 eV, it missed the refractive index measured below the gap by 3% on average."}, "notes": ["In a magnet one shift for all transitions is crude, and those within an ion's own shell, which colour many such crystals, are missing. With uranium, spin–orbit coupling could lower the edge by anything from almost nothing to about 1.2 eV, and no value from this spectrum is corrected for that. If p, d or f levels of uranium form a band edge, spin–orbit coupling mixes them, which can brighten a weak or forbidden transition, though not one that parity forbids, and can shrink the spread between polarisations. r²SCAN+U misplaces the f levels of uranium, so the transitions from or to them are unreliable.", "Spin–orbit coupling, which is left out, splits a partly filled f shell, and may change the gap and this spectrum markedly.", "The onsets share the error of HSE06's gap. We have no test on such magnets, and in our tests on four magnetic dioxides of actinides HSE06 missed the measured gap by 0.3 eV on average.", "The remaining notes are on the crystal's structure and ground state.", "The ground state's moments on uranium are the spins alone, without the orbital moments that spin–orbit coupling brings. The real moments on uranium, and their order, may be quite different, or they may vanish.", "In our tests on UO₂, CeO₂ and CeF₃, the gap in r²SCAN+U was about 1 to 3 eV too narrow (against the measured gaps in Chen and Kaltsoyannis, J. Phys. Chem. C 126, 11426, 2022; Lukens et al., Chemical Science, 2023; and Itoh et al., Journal of Luminescence, 2009).", "With spin–orbit coupling a gap in r²SCAN+U is usually too narrow, so it needn't be nearer the real one than the gap without.", "r²SCAN+U can choose the wrong magnetic order, or give one to a crystal that really has none."], "caution": "Some of these results are doubtful; see the notes after them.", "values": {"refractive_index_at_long_wavelengths": 1.82, "electronic_permittivity": 3.33, "refractive_index_at_589_nm": 1.86, "refractive_index_at_589_nm_by_polarisation": {"across c": 1.82, "along c": 1.92}, "birefringence_at_long_wavelengths": 0.101, "birefringence_at_589_nm": 0.1, "abbe_number": 36, "onset_of_direct_absorption_at_1_per_μm_eV": 5.34, "onset_above_band_gap_eV": 1.58, "onset_of_direct_absorption_at_10_per_μm_eV": 5.61, "direct_absorption_at_589_nm_per_μm": 0, "efficiency_of_an_ideal_solar_cell_0.5_μm_thick_by_direct_absorption_percent": 0.0}, "structure": {"cell": {"a": 4.634, "c": 9.858}, "sites": [["Na", "2a", 0, 0, 0], ["Na", "4d", 0, 0.5, 0.25], ["U", "2b", 0, 0, 0.5], ["O", "4c", 0, 0.5, 0], ["O", "4e", 0, 0, 0.2985]], "relaxed_in": "r²SCAN+U (U = 1 eV on uranium)", "starting_structure": "a guess, made by putting other elements into another crystal's structure, and relaxing or resizing it with learned potentials"}, "ground_state": {"method": "r²SCAN+U", "program": "dft", "energy_above_hull_meV_per_atom": 0, "magnetic_order": "antiferromagnetic"}, "notes_on_the_results": {"notes": ["Every transition is moved up by 1.37 eV, which makes the least direct gap 3.77 eV, as in HSE06. That is also its band gap.", "The transition across r²SCAN+U's least direct gap is forbidden or nearly so: its Kane energy 2|p|²/m is under 0.01 eV. The first transition at that point whose mean Kane energy is 1 eV or more lies 1.86 eV higher.", "Direct absorption that is under 1 per μm, but can still matter in a thick piece, begins at the least direct gap of 3.77 eV.", "Some polarisation reaches 1 per μm at 4.31 eV, but from 4.39 to 4.87 eV none does, and only at 5.39 eV do they all. By axis, it is first reached at 4.89 eV across c and 4.31 eV along c. In between, the strongest absorption falls back to 0.01 per μm, at 4.99 eV.", "Up to 11 eV, the mean ε₂, smoothed by 0.1 eV, has peaks of 2.5 at 5.9 eV, 2.5 at 6.6 eV, 3.0 at 7.2 eV and 4.6 at 9.0 eV.", "The order of its spins splits polarisations that the given structure makes alike, so the spread of the onsets is unsure, and the birefringence may owe something to that order.", "A weaker band lies below the main absorption, and the onset at 1 per μm may be either's."]}, "run_times": {"this_property": ["HSE06 single point with band energies, 2 runs (16 atoms, 48 k-points, bands at 3 k-points, spin-polarised): 2.2 to 2.9 min each on 16 vCPUs (Intel Xeon).", "PBEsol+U single point, 2 runs (16 atoms, 3×3×3 k-mesh, spin-polarised): 15 s each on 4 vCPUs (Intel Xeon).", "PBEsol+U search for the lowest filling of the orbitals (16 atoms, 3×3×3 k-mesh, spin-polarised, light settings): 14 s on 4 vCPUs (Intel Xeon).", "r²SCAN+U single point with independent-particle optics, 2 runs (16 atoms, 216 k-points, spin-polarised): 34 s (1 k-point for the optics, 47 empty bands) and 7.0 min (71 empty bands, k·p interpolation between the k-points) on 16 vCPUs (Intel Xeon).", "Together these used 3.4 vCPU-hours."]}}